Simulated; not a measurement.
{"formula": "Ba4PtTi3O12", "space_group": "P3m1", "property": "relaxed structure and formation energy", "method": {"name": "r²SCAN", "program": "dft", "known_error": "On oxides and halides in our tests, it missed measured formation enthalpies by 0.07 eV per atom and volumes by 1% on average. Its competing phases and elements may have used any of our builds. Put on one zero, their energies agreed within 0.13 meV per atom in nine of ten, but about one magnetic run in fifty ended in another state."}, "notes": ["A learned potential took the relaxation's first steps, and DFT finished it. No distortion of lower symmetry was looked for, except any that an order of spins or orbitals brings, so the crystal may be unstable against one.", "The values with spin–orbit coupling rest on a further run, with no atom moved. All the others leave it out.", "The hull is built from a list of measured and predicted phases of these elements, in the same method. Most of those were relaxed by a learned potential and then loosely by DFT, which in a few left the potential's cell as it was.", "In our tests the cohesive energies of 22 transition metals missed by 0.4 eV per atom on average, and a compound carries its elements' errors in proportion.", "A label such as Ba1 counts that element's sites, in the structure's order.", "The formation energy is relative to bcc Ba, fcc Pt, ω-Ti (lower in r²SCAN than its usual form) and O₂ molecules.", "Our list of phases has no other structure of this formula, so none was compared.", "The relaxed crystal is itself among the listed phases, one from the Materials Project.", "In our tests on compounds of Rh, Ir, Pd, Pt or Au with oxygen or a halogen, the gap in r²SCAN was typically 30 to 50% narrower than HSE06's, which may itself be too wide.", "With spin–orbit coupling a gap in r²SCAN is usually too narrow, so it needn't be nearer the real one than the gap without."], "caution": "Some of these results are doubtful; see the notes after them.", "values": {"formation_energy_eV_per_atom": -2.994, "energy_above_hull_meV_per_atom": 3, "cohesive_energy_eV_per_atom": 6.09, "band_gap_eV": 1.38, "density_g_per_cm3": 6.72, "volume_Å3_per_atom": 13.33, "magnetic_order": "none", "formation_energy_with_spin_orbit_eV_per_atom": -2.998, "band_gap_with_spin_orbit_eV": 1.23, "dimensions_of_bonding": 3, "is_polar": true, "nearest_neighbours_Å": {"Ti–O": 1.91, "Pt–O": 1.99, "Ba–O": 2.73}, "neighbours": {"Ba1, Ba2, Ba3, Ba4, Ba5, Ba6, Ba7, Ba8, Ba10, Ba11 and Ba12": "12 O at 2.73 to 3.04 Å", "Ba9": "12 O (3 at 2.85, 6 at 2.87 and 3 at 2.91 Å) [BaO₁₂ anticuboctahedron]", "Pt1, Pt2 and Pt3": "6 O at 1.99 to 2.05 Å [PtO₆ octahedron, angles 81 to 93°]", "Ti1, Ti2, Ti3, Ti4, Ti5, Ti6, Ti7, Ti8 and Ti9": "6 O at 1.91 to 2.06 Å [TiO₆ octahedron, angles 78 to 97°]", "O1, O2, O3, O8, O9 and O10": "1 Pt at 1.99 to 2.05 Å, 1 Ti at 1.93 to 2.06 Å (Pt–O–Ti 82 to 179°) and 4 Ba at 2.73 to 3.00 Å", "O4": "2 Ti at 1.95 and 2.04 Å (84° apart) and 4 Ba (1 at 2.79, 1 at 2.86 and 2 at 2.87 Å)", "O5, O6, O7, O11 and O12": "2 Ti at 1.91 to 2.03 Å (174 to 180° apart) and 4 Ba at 2.85 to 3.04 Å"}, "shortest_distances_of_other_pairs_Å": {"Pt–Ti": 2.63, "Ti–Ti": 2.68, "Ba–Ti": 3.39, "Ba–Pt": 3.43, "Ba–Ba": 3.94}, "lowest_mixture_of_other_formulas": [{"formula": "Ba6PtTi5O18", "space_group": "P3m1", "share_of_atoms": 0.9, "formation_energy_eV_per_atom": -3.136, "structure_is_from": "the Materials Project"}, {"formula": "BaPtO3", "space_group": "P6_3cm", "share_of_atoms": 0.1, "formation_energy_eV_per_atom": -1.738, "structure_is_by_analogy": true}], "energy_above_that_mixture_meV_per_atom": 3}, "structure": {"cell": {"a": 5.726, "c": 28.18}, "sites": [["Ba", "1a", 0, 0, 0], ["Ba", "1a", 0, 0, 0.1527], ["Ba", "1a", 0, 0, 0.4952], ["Ba", "1a", 0, 0, 0.6538], ["Ba", "1b", "1/3", "2/3", 0.2489], ["Ba", "1b", "1/3", "2/3", 0.4066], ["Ba", "1b", "1/3", "2/3", 0.7508], ["Ba", "1b", "1/3", "2/3", 0.9059], ["Ba", "1c", "2/3", "1/3", 0.0767], ["Ba", "1c", "2/3", "1/3", 0.3275], ["Ba", "1c", "2/3", "1/3", 0.5731], ["Ba", "1c", "2/3", "1/3", 0.8288], ["Pt", "1a", 0, 0, 0.3718], ["Pt", "1a", 0, 0, 0.8737], ["Pt", "1b", "1/3", "2/3", 0.533], ["Ti", "1a", 0, 0, 0.2754], ["Ti", "1a", 0, 0, 0.777], ["Ti", "1b", "1/3", "2/3", 0.0282], ["Ti", "1b", "1/3", "2/3", 0.1235], ["Ti", "1b", "1/3", "2/3", 0.6265], ["Ti", "1c", "2/3", "1/3", 0.1997], ["Ti", "1c", "2/3", "1/3", 0.4506], ["Ti", "1c", "2/3", "1/3", 0.7011], ["Ti", "1c", "2/3", "1/3", 0.9517], ["O", "3d", 0.1517, 0.8483, 0.3255], ["O", "3d", 0.1516, 0.8484, 0.8271], ["O", "3d", 0.1808, 0.8192, 0.5806], ["O", "3d", 0.1844, 0.8156, 0.0781], ["O", "3d", 0.5007, 0.4993, 0.9941], ["O", "3d", 0.5011, 0.4989, 0.6641], ["O", "3d", 0.5021, 0.4979, 0.1621], ["O", "3d", 0.5028, 0.4972, 0.4928], ["O", "3d", 0.8291, 0.1709, 0.4129], ["O", "3d", 0.8296, 0.1704, 0.9145], ["O", "3d", 0.8331, 0.1669, 0.2417], ["O", "3d", 0.833, 0.167, 0.7433]], "relaxed_in": "r²SCAN", "before_relaxation": {"source": "a calculated one from the Materials Project", "space_group": "P3m1", "cell": {"a": 5.786, "c": 28.458}, "sites": [["Ba", "1a", 0, 0, 0], ["Ba", "1a", 0, 0, 0.1542], ["Ba", "1a", 0, 0, 0.4964], ["Ba", "1a", 0, 0, 0.6548], ["Ba", "1b", "1/3", "2/3", 0.2493], ["Ba", "1b", "1/3", "2/3", 0.4073], ["Ba", "1b", "1/3", "2/3", 0.7495], ["Ba", "1b", "1/3", "2/3", 0.9066], ["Ba", "1c", "2/3", "1/3", 0.0773], ["Ba", "1c", "2/3", "1/3", 0.3289], ["Ba", "1c", "2/3", "1/3", 0.5742], ["Ba", "1c", "2/3", "1/3", 0.8289], ["Pt", "1a", 0, 0, 0.3726], ["Pt", "1a", 0, 0, 0.8734], ["Pt", "1b", "1/3", "2/3", 0.5326], ["Ti", "1a", 0, 0, 0.2769], ["Ti", "1a", 0, 0, 0.7771], ["Ti", "1b", "1/3", "2/3", 0.0286], ["Ti", "1b", "1/3", "2/3", 0.124], ["Ti", "1b", "1/3", "2/3", 0.6256], ["Ti", "1c", "2/3", "1/3", 0.2011], ["Ti", "1c", "2/3", "1/3", 0.4512], ["Ti", "1c", "2/3", "1/3", 0.701], ["Ti", "1c", "2/3", "1/3", 0.9518], ["O", "3d", 0.152, 0.848, 0.3263], ["O", "3d", 0.1518, 0.8482, 0.8265], ["O", "3d", 0.1805, 0.8195, 0.5801], ["O", "3d", 0.1848, 0.8152, 0.0783], ["O", "3d", 0.5004, 0.4996, 0.9938], ["O", "3d", 0.5013, 0.4987, 0.6635], ["O", "3d", 0.5018, 0.4982, 0.1629], ["O", "3d", 0.5031, 0.4969, 0.4927], ["O", "3d", 0.829, 0.171, 0.4134], ["O", "3d", 0.8294, 0.1706, 0.9141], ["O", "3d", 0.8331, 0.1669, 0.2427], ["O", "3d", 0.8332, 0.1668, 0.7427]]}}, "notes_on_the_results": {"notes": ["Through its 12 O, each Ba shares faces with 6 to 7 Ba, 0 to 4 Pt and 3 to 8 Ti, and corners with 9 to 12 Ba, 0 to 3 Pt and 0 to 3 Ti. Through its 6 O, each Pt shares faces with 7 Ba and 1 Ti, and corners with 3 Ba and 3 Ti. Through its 6 O, each Ti shares faces with 7 to 8 Ba, 0 to 1 Pt and 0 to 1 Ti, and corners with 0 to 3 Ba, 0 to 6 Pt and 0 to 6 Ti (Ti–O–Ti 174 to 180°).", "No moments survive from a start with parallel spins.", "Whether the band gap is direct is left open, since the calculated cell is nearly 2 copies of a smaller one, whose bands it folds together.", "Its band edges weren't searched for again with spin–orbit coupling, so its gap with that may be too wide."]}, "run_times": {"relaxation_and_ground_state": ["The learned potential PET-MAD, first guess at the structure, which DFT may not use (60 atoms): 28 s on 4 vCPUs (Intel Xeon).", "r²SCAN single point, 3 runs (60 atoms): from 27 s (16 k-points) to 2.1 min (16 k-points, spin-polarised) on 4 vCPUs, summing to 4.2 min.", "r²SCAN relaxation (60 atoms, 16 k-points, 9 steps): 6 s on one H100 GPU.", "r²SCAN single point with band energies (60 atoms, 16 k-points, bands at 27 k-points): 41 s on 16 vCPUs (AMD EPYC).", "r²SCAN single point with band energies (60 atoms, 16 k-points, bands at 27 k-points): 1.9 min on 4 vCPUs (Intel Xeon 6975P-C).", "r²SCAN+SOC single point with band energies (60 atoms, 16 k-points, bands at 9 k-points): 50 s on 16 vCPUs (AMD EPYC).", "Together these used 51 vCPU-minutes and 6 s of an H100."]}}